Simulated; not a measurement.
{"material": "amorphous Hf₈₂Sc₁₂Si₆ oxynitride with 30% N", "family": "amorphous high-κ oxides", "design": {"base": "Hf", "second": "Si", "second_percent": 6, "third": "Sc", "third_percent": 12, "fourth": null, "fourth_percent": 0, "nitrogen": 30}, "nominal_atomic_percent": {"Hf": 30.52, "N": 18.83, "O": 43.95, "Sc": 4.47, "Si": 2.23}, "method": "One cell of this glass, which learned potentials quenched from the melt and DFT then relaxed. One cell's values scatter about the glass's. Springs kept the hot anions from pairing. So fast a quench leaves more disorder than a real glass has, and the composition may really crystallise or unmix. VASP then calculated the cells in r²SCAN+rVV10 at one k-point, without spin. A cell counts as relaxed if no force is over 0.15 eV/Å. A learned potential proposes how the ions follow a strain or a field, and directions in which it slides are pinned. That can leave one cell's modulus a fifth too high. The moduli are Voigt's averages, an upper bound. Neighbours are counted within 1.32 times the cation's usual distance to its three nearest anions, and their means are over the cations. The mean bond length averages each kind of bond's median. The formation energy is from the elements' crystals and molecules, whose runs had their own cutoff and k-meshes, with no correction. The electrons' responses are plain r²SCAN's. The spectrum is of independent electrons on a finer mesh, with the empty bands raised by HSE06's shift. Tauc's line is fitted where α is 30,000 to 200,000 per cm, and no gap is given where it ends well below the cells' lowest transitions. The index is at 633 nm, from ε∞ in a finite field, with that spectrum's dispersion.", "check_against_measurements": {"summary": "Against measurements on dense films and bulk glasses of oxides and oxynitrides, this method's mean error, and its root-mean-square error in a change, were: density 1% low and 5% (45 cases); Young's modulus 18% low and 21% (29 cases); index 1% high and 3% (34 cases); dielectric constant κ 3% low and 37% (76 cases); Tauc gap 13% low and 23% (31 cases, and 1 with no value). Over amorphous materials of all sorts, they were 1% high and 2% for 50 bond lengths, and 1% high and 13% for 53 coordination numbers. No formation energy or thermal conductivity was compared.", "properties": {"density": {"bar": "met", "least_change_taken_as_resolved": "12%"}, "Young's modulus": {"bar": "missed, with an error in a change of 21% (23% among films), against a bar of 11% and 64% for predicting no change", "least_change_taken_as_resolved": "26%"}, "refractive index": {"bar": "missed, with an error in a change of 4.1% among films, against a bar of 3.5% and 19% for predicting no change", "least_change_taken_as_resolved": "7%"}, "dielectric constant κ": {"bar": "missed, with an error in a change of 37% (45% among films), against a bar of 15% and 90% for predicting no change", "least_change_taken_as_resolved": "57%"}, "Tauc gap": {"bar": "missed, with an error in a change of 23%, against a bar of 9% and 39% for predicting no change", "least_change_taken_as_resolved": "26%"}, "mean bond length": {"bar": "missed, with an error in a change of 2.7% among films, against a bar of 2% and 22% for predicting no change", "least_change_taken_as_resolved": "4%"}, "mean coordination number": {"bar": "missed, with an error in a change of 13% (15% among films), against a bar of 10% and 69% for predicting no change", "least_change_taken_as_resolved": "17%"}}}, "atoms_in_the_cell": {"Hf": 32, "N": 20, "O": 46, "Sc": 4, "Si": 3}, "density_g_per_cm3": 8.941, "youngs_modulus_gpa": 160.499, "mean_coordination": 5.897, "mean_bond_length_angstrom": 2.106, "formation_energy_ev_per_atom": -3.033, "static_dielectric_constant": 22.241, "refractive_index": 2.301, "tauc_gap_ev": 3.762, "bulk_modulus_gpa": 142.209, "shear_modulus_gpa": 61.171, "electronic_dielectric_constant": 5.046, "hse06_gap_between_levels_at_gamma_ev": 4.032, "failures": [], "structure_from_the_learned_potential": {"cubic_cell_side_angstrom": 10.928, "positions_angstrom": {"Hf": [[9.195, 5.448, 6.997], [8.812, 6.283, 3.792], [6.095, 7.899, 1.097], [9.415, 10.28, 7.47], [2.867, 4.033, 7.08], [4.701, 3.464, 3.915], [3.447, 9.748, 9.637], [5.631, 1.709, 1.411], [4.096, 6.203, 9.112], [4.713, 10.155, 3.144], [7.051, 0.942, 4.323], [7.481, 4.851, 9.343], [1.632, 3.067, 4.149], [8.39, 1.942, 9.994], [2.755, 7.57, 1.418], [0.014, 4.745, 1.465], [7.772, 2.48, 7.05], [3.435, 4.563, 1.348], [1.758, 9.766, 5.561], [2.451, 1.691, 0.582], [1.023, 7.574, 7.876], [7.14, 4.821, 1.609], [1.126, 1.016, 8.187], [10.274, 0.784, 4.729], [0.481, 10.014, 10.774], [8.188, 10.533, 1.152], [6.427, 8.939, 8.846], [6.025, 5.881, 6.515], [1.627, 6.335, 4.424], [10.453, 8.617, 2.908], [0.388, 4.239, 9.349], [9.346, 7.383, 10.735]], "N": [[4.879, 9.976, 7.895], [9.292, 3.533, 8.642], [9.907, 9.148, 0.951], [2.2, 7.784, 5.94], [8.586, 2.256, 5.011], [5.237, 1.487, 3.551], [5.75, 7.174, 8.248], [6.853, 6.61, 2.635], [2.167, 0.466, 9.904], [1.065, 3.307, 0.227], [5.432, 3.806, 1.967], [9.606, 1.163, 0.472], [4.059, 5.641, 7.004], [3.438, 5.39, 3.284], [7.329, 4.488, 7.223], [10.584, 2.409, 3.187], [2.163, 8.91, 0.099], [4.227, 2.577, 10.804], [4.434, 8.221, 2.452], [8.809, 4.395, 2.687]], "O": [[0.168, 9.126, 6.996], [8.661, 10.541, 5.522], [0.969, 0.482, 1.563], [10.84, 8.149, 9.537], [7.67, 8.784, 10.605], [6.527, 2.547, 8.92], [0.221, 9.847, 4.377], [3.408, 2.857, 5.402], [9.616, 10.922, 2.819], [8.632, 8.389, 3.709], [1.764, 5.802, 1.043], [9.873, 6.715, 1.87], [1.339, 1.207, 4.84], [10.571, 0.895, 6.736], [10.596, 10.833, 9.087], [2.834, 2.835, 2.515], [0.774, 4.778, 3.288], [8.249, 0.838, 8.235], [2.339, 5.104, 8.979], [6.26, 10.04, 4.506], [2.937, 7.976, 8.585], [7.722, 3.603, 0.049], [1.243, 2.961, 7.959], [7.474, 1.249, 2.35], [4.051, 0.352, 1.489], [6.922, 0.739, 10.866], [10.635, 6.978, 4.442], [8.053, 6.679, 5.753], [2.421, 10.891, 7.149], [10.257, 5.481, 10.59], [6.495, 9.701, 1.933], [3.674, 10.139, 4.973], [9.592, 4.608, 5.096], [6.209, 1.53, 6.196], [5.867, 4.841, 4.747], [4.247, 6.31, 0.357], [5.323, 4.585, 9.443], [5.046, 8.906, 10.479], [0.143, 5.803, 7.717], [1.529, 7.904, 2.958], [7.898, 8.976, 7.455], [8.623, 6.43, 8.73], [7.323, 6.225, 0.061], [4.081, 2.527, 8.008], [1.582, 4.601, 5.61], [5.578, 7.62, 5.412]], "Sc": [[4.416, 0.631, 6.605], [5.098, 6.606, 3.688], [7.537, 8.755, 5.359], [4.15, 8.198, 6.754]], "Si": [[10.442, 1.185, 1.922], [9.305, 3.404, 3.967], [4.977, 2.943, 9.329]]}}, "structure_relaxed_by_dft": {"cubic_cell_side_angstrom": 10.91, "positions_angstrom": {"Hf": [[9.199, 5.468, 6.955], [8.776, 6.265, 3.772], [6.102, 7.892, 1.113], [9.404, 10.248, 7.439], [2.862, 4.048, 7.075], [4.678, 3.438, 3.886], [3.468, 9.77, 9.654], [5.654, 1.706, 1.375], [4.127, 6.261, 9.125], [4.683, 10.146, 3.133], [7.035, 0.924, 4.308], [7.531, 4.835, 9.338], [1.639, 3.064, 4.144], [8.397, 1.916, 9.953], [2.737, 7.557, 1.418], [10.872, 4.728, 1.493], [7.759, 2.474, 7.027], [3.334, 4.522, 1.293], [1.743, 9.776, 5.581], [2.477, 1.654, 0.588], [1.076, 7.546, 7.882], [7.099, 4.803, 1.581], [1.088, 1.039, 8.189], [10.25, 0.773, 4.709], [0.457, 9.996, 10.753], [8.183, 10.499, 1.157], [6.44, 8.959, 8.841], [6.019, 5.864, 6.505], [1.621, 6.323, 4.433], [10.444, 8.596, 2.926], [0.42, 4.273, 9.346], [9.337, 7.357, 10.721]], "N": [[4.889, 10.012, 7.91], [9.303, 3.495, 8.636], [9.897, 9.108, 0.957], [2.2, 7.766, 5.953], [8.575, 2.244, 4.987], [5.212, 1.446, 3.481], [5.744, 7.214, 8.196], [6.843, 6.586, 2.637], [2.12, 0.46, 9.888], [1.158, 3.363, 0.271], [5.4, 3.786, 1.948], [9.615, 1.133, 0.46], [4.041, 5.674, 7.02], [3.398, 5.342, 3.292], [7.361, 4.49, 7.22], [10.558, 2.409, 3.158], [2.167, 8.908, 0.103], [4.233, 2.598, 10.771], [4.437, 8.195, 2.443], [8.767, 4.377, 2.667]], "O": [[0.214, 9.124, 7.038], [8.627, 10.522, 5.497], [0.987, 0.478, 1.578], [10.835, 8.116, 9.532], [7.674, 8.775, 10.613], [6.526, 2.529, 8.887], [0.188, 9.808, 4.418], [3.39, 2.85, 5.399], [9.619, 10.88, 2.808], [8.604, 8.371, 3.695], [1.705, 5.822, 1.073], [9.866, 6.692, 1.882], [1.333, 1.19, 4.813], [10.559, 0.883, 6.708], [10.533, 10.816, 9.075], [2.837, 2.797, 2.527], [0.755, 4.758, 3.293], [8.224, 0.822, 8.187], [2.352, 5.164, 8.991], [6.228, 10.017, 4.49], [2.957, 8.019, 8.578], [7.681, 3.545, 0.052], [1.255, 2.984, 7.979], [7.488, 1.263, 2.342], [4.048, 0.335, 1.403], [6.934, 0.687, 10.819], [10.604, 6.958, 4.444], [8.042, 6.679, 5.741], [2.41, 0.017, 7.15], [10.159, 5.412, 10.59], [6.472, 9.707, 1.94], [3.669, 10.109, 4.991], [9.56, 4.596, 5.071], [6.178, 1.58, 6.132], [5.84, 4.811, 4.747], [4.204, 6.253, 0.378], [5.36, 4.612, 9.391], [5.032, 8.789, 10.445], [0.155, 5.79, 7.726], [1.537, 7.909, 2.982], [7.887, 8.951, 7.428], [8.634, 6.431, 8.708], [7.295, 6.222, 0.052], [4.089, 2.556, 7.979], [1.574, 4.594, 5.615], [5.568, 7.594, 5.385]], "Sc": [[4.393, 0.676, 6.613], [5.07, 6.577, 3.681], [7.501, 8.733, 5.34], [4.158, 8.205, 6.727]], "Si": [[10.434, 1.178, 1.915], [9.278, 3.389, 3.94], [4.991, 2.974, 9.303]]}}, "run_times": ["melt and quench on the learned potential PET-MAD-S 1.6 (with VASP's single points, to correct its pressure), 6 runs (97 to 105 atoms): 5,692 to 9,178 s each on 4 vCPUs (AMD EPYC, Intel Xeon).", "r²SCAN+rVV10 relaxation in VASP, 6 runs (97 to 105 atoms): 462 to 2,259 s each on 16 vCPUs (AMD EPYC, Intel Xeon).", "r²SCAN response to a field in VASP, 4 runs (97 to 105 atoms): 1,316 to 2,577 s each on 16 vCPUs (AMD EPYC, Intel Xeon).", "r²SCAN+rVV10 force constants in VASP, 4 runs (97 to 105 atoms): 787 to 1,097 s each on 16 vCPUs (AMD EPYC, Intel Xeon).", "r²SCAN+rVV10 elastic constants in VASP, 6 runs (97 to 105 atoms): 1,179 to 1,694 s each on 16 vCPUs (AMD EPYC, Intel Xeon).", "HSE06 levels in VASP, 4 runs (97 to 105 atoms): 248 to 412 s each on 16 vCPUs (AMD EPYC).", "r²SCAN optical spectrum in VASP, 4 runs (97 to 105 atoms): 729 to 861 s each on 16 vCPUs (AMD EPYC, Intel Xeon)."]}